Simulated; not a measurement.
{"material": "amorphous Sn₄₇Ga₂₅Zn₂₃In₅ oxide", "nominal_atomic_percent": {"Ga": 9.54, "In": 1.91, "O": 61.83, "Sn": 17.94, "Zn": 8.78}, "how_its_cells_were_made": "The learned potential PET-MAD-S 1.6 cooled 6 melts of about 101 atoms (starting temperature 3300 to 3800 K) at 72 to 83 K/ps, with its pressure corrected to DFT's, to 45% of their starting temperature, and then to 300 K in a few ps. VASP, in r²SCAN+rVV10 without spin, then relaxed each glass's atoms and volume at 0 K. Springs kept the hot anions from pairing. So fast a quench leaves more disorder than a real glass has, and the composition may really crystallise or unmix.", "cell": "Number 3 of 6. One cell's values scatter about the glass's.", "atoms_in_the_cell": {"Ga": 10, "In": 2, "O": 63, "Sn": 18, "Zn": 9}, "structure": {"method": "A learned potential's quench, last relaxed in r²SCAN+rVV10 by our DFT code.", "cubic_cell_side_angstrom": 10.827, "positions_angstrom": {"Ga": [[1.14, 3.37, 1.56], [1.82, 10.16, 4.07], [3.38, 1.14, 1.56], [1.57, 4.68, 4.25], [9.25, 8.78, 7.45], [5.69, 2.62, 10.66], [4.8, 0.27, 6.93], [3.68, 5.53, 7.59], [8.8, 3.06, 9.05], [6.08, 7.11, 2.57]], "In": [[8.51, 0.46, 6.23], [9.36, 9.45, 3.05]], "O": [[1.26, 1.73, 7.99], [8.72, 3.62, 0.15], [5.26, 7.87, 4.15], [5.09, 4.73, 6.77], [7.21, 9.31, 10.42], [10.22, 10.32, 6.99], [4.89, 7.5, 7.05], [1.39, 6.41, 0.1], [0.24, 5.55, 5.29], [0.9, 4.97, 2.5], [9.68, 8.4, 9.2], [5.97, 5.19, 2.93], [8.26, 9.53, 4.86], [3.32, 4.97, 4.07], [7.04, 3.47, 5.52], [6.1, 4.36, 0.26], [6.15, 0.33, 3.09], [1.17, 3.01, 5.02], [8.59, 10.78, 1.64], [0.12, 10.59, 3.68], [1.01, 3.44, 10.59], [7.02, 8.8, 2.54], [7.38, 6.54, 4.89], [2.46, 8.39, 3.95], [4.96, 2.62, 9.01], [7.59, 9.44, 7.55], [5.58, 10.51, 8.54], [7.44, 6.62, 1.19], [10.22, 4.0, 8.22], [7.34, 4.1, 8.5], [8.82, 1.61, 4.57], [1.83, 8.79, 6.49], [10.22, 7.52, 3.41], [4.74, 2.37, 1.34], [4.62, 7.56, 1.51], [4.25, 5.74, 9.31], [1.25, 9.87, 9.21], [7.09, 7.0, 9.08], [0.94, 6.82, 8.53], [4.23, 8.33, 9.62], [4.57, 9.86, 5.56], [9.78, 5.96, 10.63], [2.5, 2.62, 2.51], [2.11, 0.51, 5.47], [4.85, 2.7, 3.99], [3.37, 4.97, 1.05], [3.25, 10.8, 8.03], [4.33, 2.05, 6.64], [7.57, 2.74, 2.36], [3.06, 10.69, 2.81], [7.0, 1.26, 0.0], [2.72, 6.34, 6.18], [9.11, 5.22, 2.8], [2.46, 0.96, 10.74], [9.78, 7.43, 6.36], [4.63, 10.51, 0.69], [10.1, 8.26, 0.94], [9.65, 1.45, 9.93], [2.18, 4.34, 8.05], [10.59, 2.22, 2.05], [2.34, 8.7, 0.46], [6.45, 0.64, 5.69], [7.84, 1.7, 7.88]], "Sn": [[4.21, 4.01, 2.54], [0.64, 8.25, 10.16], [6.13, 3.05, 7.29], [10.5, 6.34, 1.72], [5.91, 8.5, 8.45], [3.71, 8.03, 5.5], [9.24, 6.28, 4.64], [0.89, 7.04, 6.56], [6.31, 9.63, 4.44], [8.36, 7.61, 10.52], [0.62, 5.02, 9.47], [6.58, 10.38, 1.22], [1.39, 10.65, 7.25], [8.93, 1.81, 1.0], [3.32, 10.1, 9.96], [3.53, 6.7, 0.1], [6.8, 2.04, 4.11], [7.57, 4.61, 1.58]], "Zn": [[0.73, 3.3, 6.9], [6.18, 5.33, 9.41], [6.05, 5.16, 5.1], [3.44, 8.9, 2.22], [3.2, 2.1, 4.91], [7.42, 0.21, 9.12], [3.14, 2.46, 8.3], [10.66, 1.72, 3.95], [0.75, 1.51, 9.91]]}}, "density": {"method": "The volume that VASP's r²SCAN+rVV10 gave after the learned potential's quench.", "known_error": "It was 4% from the measured density (root mean square) in 45 oxide glasses and dense films.", "g_per_cm3": 6.1}, "thermal_conductivity": {"method": "Calculated by the harmonic theory of Allen and Feldman, in r²SCAN+rVV10 without spin, by our plane-wave PAW DFT code. That relaxed the cell's atoms again at its volume, to 0.003 eV/Å, and found its force constants by perturbation theory, at 500 eV and Γ. They were interpolated to 4×4×4 wavevectors, with the long-ranged forces of the Born charges. A mode's diffusivity sums its couplings to the others by the heat flux, and we gave that sum's delta function a Gaussian's standard deviation of 1 meV, which is four spacings of the lower half of the modes. The modes have Bose–Einstein statistics, and the structure is frozen at every temperature. Anharmonicity, the long free paths of sound waves, any electrons' heat and a film's interfaces are left out.", "known_error": "It usually reads low, and it failed its check on films. For about 55 bulk oxide glasses at room temperature, it gave a median 0.8 of the measured value, and 0.65 to 1.1 for eight in ten. About a quarter of those were measured as diffusivities, which we multiplied by our own heat capacities. For 19 oxide and nitride films the median was 0.8 too, but that range was 0.5 to 1.6, and it predicted the changes between one laboratory's films no better than assuming none. In–Zn and In–Ga–Zn oxides read 0.45 to 0.75, and no oxide of Hf or Zr could be checked. Other temperatures are nearly unchecked, and the cold values can be much lower still, as Si₃N₄'s was at 100 K.", "cautions": ["Some of these results are doubtful; see the notes after them."], "at_300_k_w_per_m_k": 0.826, "along_x_y_and_z_at_300_k_w_per_m_k": [0.829, 0.826, 0.823], "by_temperature_w_per_m_k": {"100 K": 0.463, "150 K": 0.61, "200 K": 0.71, "250 K": 0.778, "300 K": 0.826, "400 K": 0.884, "500 K": 0.916, "600 K": 0.935}, "notes_on_the_results": {"cautions": ["In this cell, some interpolated modes away from Γ are imaginary, and are left out."]}}, "dielectric_response": {"method": "Perturbation theory in r²SCAN+rVV10 by our DFT code, on a shifted 2×2×2 mesh, with the ions' part from the harmonic modes at Γ. One soft mode can dominate that part in a cell.", "known_error": "These weren't themselves checked against measurements. In 356 oxide cells both constants were a median 2% above those of a method in VASP, whose static constant erred by about 25% against measured oxides. That one was 1.6 to 1.8 times too high for five of nine films with much La or Zr, and only 0.4 to 0.6 of the four highest measured constants, those of Nb₂O₅, SrTa₂O₆, LaLuO₃ and a bismuth borate.", "electronic_dielectric_constant": 4.1, "static_dielectric_constant": 19.2, "mean_born_charges_e": {"Ga": 3.02, "In": 3.3, "O": -2.05, "Sn": 4.0, "Zn": 2.24}}, "run_times": ["r²SCAN+rVV10 relaxation, perturbation theory with a field and Allen–Feldman sums in our DFT code (102 atoms): 451 s on 16 vCPUs (AMD EPYC)."]}